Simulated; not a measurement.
{"property": "core-level binding energies and their shifts (XPS)", "surface": "bare Mo(110)", "species": "What this step leaves on the surface.", "step": "Ligand's decomposition on a metal, on bare Mo(110): first OH is adsorbed alone; and in this step it breaks at its O–H bond", "equation": "OH* → O* + H*", "notation": "A star marks what is bound to the surface.", "molecules": ["H₂O, water"], "structure_from": "r²SCAN+rVV10 in our DFT code relaxed it, after a search with a learned potential. In that functional the step's energy is -1.17 eV, where a negative one is downhill. That doesn't show that the step occurs, and the product may have lower forms.", "series": ["Core levels after a step on several surfaces: first OH is adsorbed alone; and in this step it breaks at its O–H bond, changing the surface"], "slab": "The slab was cut from the bulk crystal, with 4 atomic layers. The lowest 2 are held at the bulk's places. Here its cell has 64 Mo, O and H in all, on 1.12 nm², which makes 0.89 of the added species per nm².", "definition": "A binding energy is the energy that takes one electron out of that atom's core shell, with the other electrons relaxed and the nuclei held, as in the main line of an X-ray photoelectron spectrum (XPS). It counts from the Fermi level. For a shift from a gas, the clean face's work function is added. A shift is this line less the other, so that a positive one is a higher binding energy. Its initial-state part is the change in the depth of the shell's Kohn–Sham level without a hole, and its final-state part is the rest, which is negative where the hole is better screened. Satellites, multiplets and vibrations are left out.", "method": "Plane-wave PAW DFT in VASP 6.6.1, in r²SCAN, RPBE and PBEsol, all on that one structure, with a cutoff of 450 eV, real-space projectors, Gaussian smearing of 0.15 eV, a Γ-centred 3×3 mesh, and the Coulomb kernel cut off across the vacuum. The PAW files are Mo_sv, O and H. Each energy is the difference of two self-consistent total energies, with and without the hole (ΔSCF). The hole is spherical and has no spin, and the rest of the core is frozen. The runs have no spin. The electron goes to the Fermi level. Our own classical correction, for a charge and its mirror image with the calculated dipole, takes out the repulsion of the hole's periodic images. Charges are Bader's, from critic2, and count the hole's own. They're only a rough guide to a shift, since a hole makes its atom's basin swell, and the border between two atoms of one element moves easily. So a species' gain of Bader electrons overstates what the hole draws from the slab, most of all where its atom is bonded to the surface. A bond here is a distance within about 0.4 Å of the sum of two covalent radii.", "scale": "The calculation gives only differences, so each functional is made to match one measured line of each element, which no shift depends on: O 1s at 539.9 eV in H2O gas (as given by Ozaki et al., 2016); Mo 3d5/2 at 227.9 eV from the Fermi level in molybdenum (as given by the X-Ray Data Booklet).", "known_errors": "Our lab check was on faces of metals, clean and with atoms or small molecules. r²SCAN missed 19 measured shifts of the substrate's own top atoms by 0.07 eV on average, or 20% of their mean size (RPBE by 0.06 eV and PBEsol by 0.06 eV), and by 0.1 at most, and had the right sign in 15 of the 15 of 0.2 eV or more. It missed 34 binding energies by 0.20 eV on average, or 0.05% (RPBE by 0.26 eV and PBEsol by 0.27 eV), and by 0.7 at most. In a change of those from one species or surface to another it missed by 0.29 eV, or 23% of the changes' mean size. That met our own marks. On the molecules by which we chose the PAW files, r²SCAN's shifts differed on average from those of all-electron PySCF, whose whole core relaxes, by 0.03 eV for O (2%; 8 molecules; 0.05 eV in the final-state part alone) and 0.17 eV for Mo (3%; 4 molecules; 0.04 eV in the final-state part alone). In tests on Al, Cu or Ru, a line moved by 0.02 eV on average and 0.07 at most with the holes twice as far apart, at the same coverage (6 holes, in PBEsol); by 0.01 eV on average and 0.02 at most with a finer k-mesh (6 holes, in PBEsol); by 0.04 eV on average and 0.14 at most with a cutoff of 600 eV and exact projectors (6 holes, in r²SCAN). At the top of a tall species the holes' distance moved one by 0.11 eV. No thicker slab of a metal was tested. No shift of a surface species from a free molecule was checked against measurements, and such a one also has the error of the face's vacuum level. The lines are for this coverage, and include the field of the species in the other cells. In three PBEsol tests outside metals, a quarter of the coverage moved a line by 0.14 to 0.37 eV, or 14 to 27% of the species' change to the vacuum level. A line also depends on its structure: bonds 0.02 Å shorter moved one molecule's Hf 4f by 0.22 eV.", "substrate": {"about": "Its own lines are of a hole in a supercell of 64 atoms of the bulk crystal, at the slab's calculated lattice. The scales' crystals have lattices of their own, so even a pure metal's line can differ a little from the one that sets its scale.", "binding_energy_eV": {"Mo 3d5/2": {"r²SCAN": 227.9, "RPBE": 227.9, "PBEsol": 227.9}}, "clean_face's_work_function_eV": {"r²SCAN": 4.63, "RPBE": 4.45, "PBEsol": 4.74}, "work_function_with_the_species_in_r²SCAN_eV": 4.64}, "lines": [{"line": "O 1s", "atom": "O1", "which_is": "O, bonded to 3 Mo of the surface", "atoms_like_it_with_itself": 1, "bond_lengths_ang": {"surface Mo": [2.03, 2.03, 2.05]}, "height_over_the_clean_face's_outermost_heavy_atom_ang": 1.2, "binding_energy_eV": {"r²SCAN": 530.27, "RPBE": 530.34, "PBEsol": 530.54}, "shifts": [{"from": "free H2O's O bonded to 2 H", "eV": {"r²SCAN": -4.99, "RPBE": -5.11, "PBEsol": -4.62}, "initial-state_part_in_r²SCAN_eV": 1.09, "final-state_part_in_r²SCAN_eV": -6.08}], "in_r²SCAN": {"bader_charge_without_and_with_the_hole_e": [-1.11, -0.77], "species'_gain_of_bader_electrons_with_the_hole": 0.65, "correction_for_the_hole's_images_already_included_eV": 0.0}}, {"line": "Mo 3d5/2", "atom": "Mo2", "which_is": "surface Mo bonded to 10 Mo, and to O of the species", "atoms_like_it_with_itself": 3, "bond_lengths_ang": {"Mo": "2.68 to 3.15", "species O": [2.03]}, "height_over_the_clean_face's_outermost_heavy_atom_ang": 0.1, "binding_energy_eV": {"r²SCAN": 228.01, "RPBE": 227.97, "PBEsol": 227.97}, "shifts": [{"from": "the substrate's own line", "eV": {"r²SCAN": 0.11, "RPBE": 0.07, "PBEsol": 0.08}, "initial-state_part_in_r²SCAN_eV": 0.26, "final-state_part_in_r²SCAN_eV": -0.15}], "in_r²SCAN": {"bader_charge_without_and_with_the_hole_e": [0.31, -0.12], "range_of_the_like_atoms'_initial-state_shifts_from_this_one_eV": [-0.22, 0.01], "correction_for_the_hole's_images_already_included_eV": 0.0}}, {"line": "Mo 3d5/2", "atom": "Mo3", "which_is": "surface Mo bonded to H and 10 Mo", "atoms_like_it_with_itself": 3, "bond_lengths_ang": {"H": [2.03], "Mo": "2.64 to 3.17"}, "height_over_the_clean_face's_outermost_heavy_atom_ang": 0.0, "binding_energy_eV": {"r²SCAN": 227.67, "RPBE": 227.66, "PBEsol": 227.66}, "shifts": [{"from": "the substrate's own line", "eV": {"r²SCAN": -0.22, "RPBE": -0.24, "PBEsol": -0.24}, "initial-state_part_in_r²SCAN_eV": -0.04, "final-state_part_in_r²SCAN_eV": -0.18}], "in_r²SCAN": {"bader_charge_without_and_with_the_hole_e": [0.13, -0.29], "correction_for_the_hole's_images_already_included_eV": 0.0}}], "agreement_of_the_functionals": {"shifts_whose_sign_they_agree_on": 2, "shifts_whose_sign_they_disagree_on": 0, "other_shifts_within_0.1_eV_of_zero_in_one_or_more": 1, "their_mean_span": "0.18 eV, or 10% of the shifts' mean size"}, "clean_face's_top_atoms'_binding_energies_in_r²SCAN_eV": ["Mo bonded to 10 Mo, 0.0 Å deep: 227.71", "Mo bonded to 14 Mo, 2.1 Å deep: 228.03"], "structure": {"about": "In Å, with z along the outward normal. The atoms with lines are numbered, and the rest of the species and the slab's nearest atoms follow.", "cell_ang": [[10.891, 0.0, 0.0], [-3.63, 10.268, 0.0], [0.0, 0.0, 18.0]], "atoms": ["O1 0.00 0.00 0.00", "Mo2 1.44 0.88 -1.14", "Mo3 2.43 -1.71 -1.19", "Mo -0.40 -1.63 -1.14", "H 1.99 -3.35 -0.08", "Mo -1.37 0.97 -1.18", "Mo 5.07 -1.66 -1.21", "Mo 1.42 -2.94 -3.33", "Mo 3.25 -0.36 -3.34", "Mo 3.27 -4.25 -1.19", "Mo 0.52 -0.37 -3.33", "Mo 4.12 0.91 -1.21", "Mo 2.35 2.19 -3.36", "Mo 0.53 3.49 -1.23", "Mo 4.15 -2.94 -3.34", "Mo 0.50 -4.17 -1.20", "Mo -0.38 2.19 -3.33", "Mo 3.25 3.46 -1.21"]}, "run_times": ["the ground state of a slab in VASP, in PBEsol and then RPBE and then r²SCAN (66 atoms): 2,615 s on 16 vCPUs (AMD EPYC).", "a core hole of a slab in VASP, in PBEsol and then RPBE and then r²SCAN, 3 runs (66 atoms): 2,084 to 2,900 s each on 16 vCPUs (AMD EPYC)."]}